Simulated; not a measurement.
{"formula": "C30H24N4", "space_group": "P-1", "property": "relaxed structure and formation energy", "method": {"name": "r²SCAN+rVV10", "program": "dft", "known_error": "On molecular and organic crystals with hydrogen in our tests, none with a Hubbard U, it put 14 formation energies 0.1 eV per atom below their measured enthalpies, and made volumes 5% too small, on average. Its competing phases and elements may have used any of our builds. Put on one zero, their energies agreed within 0.13 meV per atom in nine of ten, but about one magnetic run in fifty ended in another state."}, "notes": ["The hull is built from a list of measured and predicted phases of these elements, in the same method. Most of those were relaxed by a learned potential and then loosely by DFT, which in a few left the potential's cell as it was.", "The formation energy leaves out zero-point energy, which matters with so much hydrogen, and in our tests those of compounds rich in N–H bonds lay 0.06 to 0.19 eV per atom below their measured enthalpies.", "The cohesive energy is relative to free atoms, and not to free molecules.", "An organic compound can lie far above the hull and still keep, since its bonds change only over high barriers.", "The groups are judged by their atoms' distances, and leave out bonds to metals.", "A label such as C1 counts that element's sites, in the structure's order.", "The formation energy is relative to graphite, H₂ molecules and N₂ molecules.", "Our list of phases has no other structure of this formula, so none was compared."], "caution": "Some of these results are doubtful; see the notes after them.", "values": {"formation_energy_eV_per_atom": 0.01, "energy_above_hull_meV_per_atom": 177, "cohesive_energy_eV_per_atom": 5.27, "band_gap_eV": 0.45, "gap_is_direct": true, "least_direct_gap_eV": 0.45, "density_g_per_cm3": 1.33, "volume_Å3_per_atom": 9.45, "magnetic_order": "none", "covalent_groups_of_non_metals_per_formula_unit": {"C12H8N2": 1, "C18H16N2": 1}, "dimensions_of_bonding": 0, "is_polar": false, "nearest_neighbours_Å": {"H–N": 1.02, "C–H": 1.08, "C–N": 1.34}, "neighbours": {"C1, C2, C3, C4, C6, C7, C8, C12, C13, C14 and C15": "1 H at 1.08 to 1.09 Å and 2 C at 1.37 to 1.42 Å (C–C–C 119 to 122°)", "C5, C9, C10 and C11": "1 N at 1.34 to 1.39 Å and 2 C at 1.40 to 1.44 Å", "H1, H2, H3, H4, H5, H6, H7, H8, H10, H11 and H12": "1 C at 1.08 to 1.09 Å", "H9": "1 N at 1.02 Å, facing 1 N at 1.97 Å (N–H···N 159°)", "N1": "1 H at 1.02 Å and 2 C at 1.38 and 1.39 Å (C–N–C 129°)", "N2": "2 C at 1.34 Å (118° apart)"}, "lowest_mixture_of_other_formulas": [{"formula": "C", "share_of_atoms": 0.466}, {"formula": "NH3", "space_group": "P2_13", "share_of_atoms": 0.276, "formation_energy_eV_per_atom": -0.365, "structure_is_from": "the Materials Project"}, {"formula": "CH4", "space_group": "I-43m", "share_of_atoms": 0.259, "formation_energy_eV_per_atom": -0.258, "structure_is_from": "the Materials Project"}], "energy_above_that_mixture_meV_per_atom": 177}, "structure": {"cell": {"a": 5.182, "b": 10.574, "c": 11.271, "alpha": 65.96, "beta": 77.13, "gamma": 80.7}, "sites": [["C", "2i", 0.053, 0.2041, 0.2969], ["C", "2i", 0.052, 0.1156, 0.2302], ["C", "2i", 0.0903, 0.5343, 0.3653], ["C", "2i", 0.129, 0.9816, 0.7241], ["C", "2i", 0.1507, 0.4024, 0.5926], ["C", "2i", 0.1272, 0.8055, 0.5914], ["C", "2i", 0.2373, 0.4385, 0.4568], ["C", "2i", 0.2781, 0.3983, 0.8455], ["C", "2i", 0.322, 0.9938, 0.6097], ["C", "2i", 0.3209, 0.904, 0.542], ["C", "2i", 0.3702, 0.2977, 0.7913], ["C", "2i", 0.3753, 0.3923, 0.9531], ["C", "2i", 0.3484, 0.814, 0.0421], ["C", "2i", 0.4345, 0.7116, 0.9908], ["C", "2i", 0.4467, 0.8108, 0.1478], ["H", "2i", 0.1302, 0.0514, 0.7726], ["H", "2i", 0.1375, 0.4834, 0.8019], ["H", "2i", 0.2005, 0.2797, 0.2585], ["H", "2i", 0.1977, 0.1268, 0.1418], ["H", "2i", 0.1262, 0.7397, 0.5386], ["H", "2i", 0.1696, 0.5646, 0.2612], ["H", "2i", 0.2021, 0.8968, -0.0005], ["H", "2i", 0.3004, 0.4712, 0.9932], ["H", "2i", 0.4145, 0.232, 0.6412], ["H", "2i", 0.4274, 0.3932, 0.4225], ["H", "2i", 0.3572, 0.7144, 0.9079], ["H", "2i", 0.3758, 0.8892, 0.1892], ["N", "2i", 0.3031, 0.3004, 0.6789], ["N", "2i", 0.5012, 0.0879, 0.5663]], "relaxed_in": "r²SCAN+rVV10", "before_relaxation": {"source": "a measured one from the Crystallography Open Database", "space_group": "P-1", "cell": {"a": 5.336, "b": 10.832, "c": 11.421, "alpha": 66.69, "beta": 78.51, "gamma": 81.1}, "sites": [["C", "2i", 0.0267, 0.2018, 0.3083], ["C", "2i", 0.0324, 0.1146, 0.2427], ["C", "2i", 0.0898, 0.5391, 0.3692], ["C", "2i", 0.1369, 0.9809, 0.7153], ["C", "2i", 0.1448, 0.4037, 0.5906], ["C", "2i", 0.1475, 0.8073, 0.5857], ["C", "2i", 0.2327, 0.4444, 0.4587], ["C", "2i", 0.2777, 0.3989, 0.8392], ["C", "2i", 0.3251, 0.9934, 0.6055], ["C", "2i", 0.3313, 0.9046, 0.5394], ["C", "2i", 0.3614, 0.2997, 0.7883], ["C", "2i", 0.3667, 0.3912, 0.9482], ["C", "2i", 0.38, 0.8111, 0.0423], ["C", "2i", 0.4598, 0.7118, 0.9925], ["C", "2i", 0.4687, 0.8067, 0.1484], ["H", "2i", 0.1351, 0.0419, 0.7578], ["H", "2i", 0.1368, 0.4664, 0.8174], ["H", "2i", 0.15, 0.2676, 0.2785], ["H", "2i", 0.1583, 0.1251, 0.1673], ["H", "2i", 0.1579, 0.7503, 0.5381], ["H", "2i", 0.1627, 0.5665, 0.2797], ["H", "2i", 0.2564, 0.8834, 0.0043], ["H", "2i", 0.3022, 0.4615, 0.9803], ["H", "2i", 0.3903, 0.243, 0.6455], ["H", "2i", 0.3983, 0.4093, 0.4287], ["H", "2i", 0.4006, 0.7205, 0.9154], ["H", "2i", 0.4071, 0.8721, 0.187], ["N", "2i", 0.2926, 0.302, 0.6767], ["N", "2i", 0.4937, 0.087, 0.5659]]}}, "measured": ["Measured at an unlisted temperature: a = 5.336 Å, b = 10.832 Å, c = 11.421 Å, α = 66.69°, β = 78.51° and γ = 81.10° (Gdaniec et al., CrystEngComm, 2005; COD 7216105). The relaxed volume is 7.4% smaller. In the measured cell, the relaxed fractional coordinates put every atom but H within 0.17 Å of its measured place, and every H within 0.33 Å. A measured place of H is often rough, above all where it was found with X-rays, which hardly see H and put it too near the atom that it is bonded to."], "notes_on_the_results": {"notes": ["DFT reaches this structure both by itself and after a learned potential has taken the relaxation's first steps. No distortion of lower symmetry was looked for, except any that an order of spins or orbitals brings, so the crystal may be unstable against one.", "With a gap as narrow as this crystal's, r²SCAN+rVV10 can put the wrong valley lowest, as it does in Ge.", "Its volume ends 7% smaller than in the measured structure from which it began. The calculation leaves out thermal and zero-point expansion.", "The strongest bonds, judged by their lengths, form separate C₁₈H₁₆N₂ and C₁₂H₈N₂ groups, and the shortest contact between those is H–N at 1.97 Å. Between atoms other than H it is N–N at 2.95 Å.", "No moments survive from a start with parallel spins.", "The band gap is direct, at the zone-boundary point k = (0.5, 0.5, 0). Here k is in the reciprocal axes of the conventional cell.", "In r²SCAN+rVV10, a gap as narrow as this crystal's is often half the real one, or less."]}, "run_times": {"relaxation_and_ground_state": ["The learned potential PET-MAD, first guess at the structure, which DFT may not use (58 atoms): 48 s on 4 vCPUs (AMD EPYC).", "r²SCAN+rVV10 single point, 2 runs (58 atoms, 16 k-points, spin-polarised): 8 to 23 s each on 16 vCPUs.", "r²SCAN+rVV10 relaxation, 4 runs (58 atoms): from 26 s (16 k-points, 11 steps) to 58 s (36 k-points, 14 steps) on 16 vCPUs (Intel Xeon), summing to 2.5 min.", "r²SCAN+rVV10 single point with band energies, 2 runs (58 atoms, 48 k-points): 12 s (bands at 38 k-points) and 45 s (bands at 171 k-points) on 16 vCPUs.", "Together these used 66 vCPU-minutes."]}}